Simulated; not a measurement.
{"formula": "Cr2SeSCl2", "space_group": "Pmm2", "property": "orbital make-up of the electronic states", "method": {"name": "r²SCAN+rVV10, with Löwdin's projections of the states", "program": "our DFT code", "known_error": "In our tests on 61 crystals, our DFT code and VASP agreed within 0.05 eV on a centre and 1 point on a share nine times in ten, but another choice of orbitals often changes a share by 10 to 60% of itself, and typically moves a centre by 0.1 eV, or by 0.3 for an early metal's d and 0.7 for a metal's p."}, "notes": ["Our DFT code projects the states on free atoms' orbitals, made orthogonal by Löwdin's method, and our own script averages over energy, so counts and shares are approximate.", "A shell's centre is the mean energy of the middle 80% of its filled states, over all its element's atoms, and its marks are the means around their 10% and 90% points. Its count includes its share of the bonds, so a formally empty shell has one too.", "Energies are from the valence-band top, and states are counted down to −17 eV. A shell may have gaps between its marks, so its centre is a mean and needn't be a level. Weight in a distant band can pull a mark far out, and the centre too.", "The shares of the highest filled and the lowest empty state are means over any states that are degenerate with them. Those within 0.3 eV can differ, since a flatter band nearby can outweigh that state.", "The rest of the states lies in shells that aren't named, such as most elements' outer s, or in no orbital, as between the atoms. Most metals' empty p shells aren't projected on, so their neighbours' counts and shares take in part of that weight.", "These states are calculated without spin–orbit coupling, which would split Se 4p.", "The remaining notes are on the crystal's structure and ground state.", "Without a U, the gap in r²SCAN+rVV10 of a compound with moments on an open d shell can be several times too narrow.", "r²SCAN+rVV10 can choose the wrong magnetic order, or give one to a crystal that really has none."], "caution": "The crystal's structure or ground state is in some doubt; see the notes after the results.", "structure": {"cell": {"a": 3.473, "b": 4.918, "c": 7.254}, "sites": [["Cr", "1a", 0, 0, 0], ["Cr", "1d", 0.5, 0.5, 0.2875], ["Se", "1b", 0, 0.5, 0.0438], ["S", "1c", 0.5, 0, 0.2277], ["Cl", "1b", 0, 0.5, 0.5086], ["Cl", "1c", 0.5, 0, 0.7773]], "relaxed_in": "r²SCAN+rVV10", "starting_structure": "a calculated one, made by putting other elements into a structure from the Materials Project or the Crystallography Open Database and relaxing it with the learned potential PET-OMat"}, "values": {"filled_shells": {"Cr 3d": {"electrons_per_atom": 4.6, "centre_eV": -2.1, "lower_mark_eV": -5.1, "upper_mark_eV": -0.6}, "Se 4p": {"electrons_per_atom": 4.5, "centre_eV": -2.69, "lower_mark_eV": -5.0, "upper_mark_eV": -0.7}, "S 3p": {"electrons_per_atom": 4.6, "centre_eV": -2.83, "lower_mark_eV": -4.9, "upper_mark_eV": -0.9}, "Cl 3p": {"electrons_per_atom": 5.4, "centre_eV": -3.14, "lower_mark_eV": -4.6, "upper_mark_eV": -1.2}}, "shares_within_0.3_eV_of_the_valence_band_top_percent": {"Cr 3d": 40, "Cl 3p": 24, "Se 4p": 23, "S 3p": 12, "the rest": 2}, "shares_within_0.3_eV_of_the_conduction_band_bottom_percent": {"Cr 3d": 71, "Se 4p": 6, "S 3p": 6, "Cl 3p": 5, "the rest": 13}, "shares_of_the_highest_filled_state_percent": {"Se 4p": 47, "S 3p": 24, "Cl 3p": 16, "Cr 3d": 13, "the rest": 1}, "shares_of_the_lowest_empty_state_percent": {"Cr 3d": 71, "Se 4p": 8, "S 3p": 4, "Cl 3p": 3, "the rest": 14}, "other_spins_edge_below_the_valence_band_top_eV": 0.01, "other_spins_edge_above_the_conduction_band_bottom_eV": 1.19, "top_and_bottom_have_opposite_spins": true}, "ground_state": {"method": "r²SCAN+rVV10", "program": "our DFT code", "energy_above_hull_meV_per_atom": 24, "magnetic_order": "ferromagnetic", "kind_of_order_is_decided_in_this_method": false}, "notes_on_the_results": {"notes": ["The remaining notes are on the crystal's structure and ground state.", "The magnetic order is undecided, since the lowest states are too close to rank with confidence."]}, "run_times": {"this_property": ["Our DFT code, r²SCAN+rVV10 single point with density of states (6 atoms, 216 k-points, 1,408-point k-mesh for the density of states, spin-polarised): 58 s on 16 vCPUs (Intel Xeon)."]}}